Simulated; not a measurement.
{"formula": "TlSbS2", "space_group": "P-1", "property": "the electronic and static permittivities, Born charges and optical vibrations at Γ", "method": {"name": "the dielectric response, starting from the crystal as relaxed in HSE06+D3", "program": "our DFT code", "as_run": ["Our DFT code calculated the response to a field and the vibrations at Γ by perturbation theory in HSE06+D3, for the relaxed crystal. The force constants come from a coarser k-mesh than usual, and are corrected by the change that r²SCAN shows between the two."], "in_general": "Perturbation theory gives the electronic permittivity and, except in most magnets, the Born charges. Where it can't take the ground state's functional, another stands in. Harmonic vibrations give the ions' part. Against measurements, r²SCAN's electronic permittivity was typically 5% off (HSE06's 2%), at worst 31% high or 66% low, and the top frequency 3%. Across 120 crystals, r²SCAN's static permittivity was typically 4% off below 20, and 21% above. Our DFT code gives the electrons' response and force constants. A repeat uses VASP. Our own scripts take slopes where runs give only forces or Berry phases, impose symmetry and sum rules, find the modes, and apply Gonze and Lee's formulas.", "caveats": ["Those differ slightly, which adds to the error of any difference between the runs, and can by itself fail a check."]}, "notes": ["Our DFT code calculated the response to a field and the vibrations at Γ by perturbation theory in HSE06+D3, for the relaxed crystal. The force constants come from a coarser k-mesh than usual, and are corrected by the change that r²SCAN shows between the two."], "caution": "Some of these results are doubtful; see the notes after them.", "values": {"electronic_permittivity": null, "static_permittivity": null, "refractive_index": null, "birefringence": null, "lowest_optical_vibration_at_Γ_in_cm⁻¹": null, "highest_vibration_at_Γ_without_the_longitudinal_shift_in_cm⁻¹": null, "highest_vibration_at_Γ_with_the_longitudinal_shift_in_cm⁻¹": null}, "structure": {"cell": {"a": 6.043, "b": 6.212, "c": 11.618, "alpha": 101.69, "beta": 97.94, "gamma": 104.17}, "sites": [["Tl", "2i", 0.0588, 0.3091, 0.162], ["Tl", "2i", 0.3945, 0.7158, 0.5819], ["Sb", "2i", 0.099, 0.2244, 0.657], ["Sb", "2i", 0.4576, 0.7816, 0.0914], ["S", "2i", 0.0889, 0.1797, 0.4052], ["S", "2i", 0.134, 0.221, 0.8818], ["S", "2i", 0.4876, 0.8098, 0.8608], ["S", "2i", 0.4923, 0.7775, 0.3242]], "relaxed_in": "HSE06+D3", "starting_structure": "a measured one from the Crystallography Open Database"}, "notes_on_the_results": {"notes": ["This tool's values are printed only as calculated, and are too unsure to count as results. The response to a field didn't converge with the k-points of our usual mesh, and a run on a finer one gave no result.", "Electronic permittivity ε∞, with the ions held: principal values of 7.77, 8.24 and 10.76, with a mean of 8.92. Well below the gap and above the vibrations, the mean gives a refractive index of 2.987, and the birefringence is 0.492.", "Born charges in e, as means over directions, with their range over an element's sites: Tl +2.29 to +2.31, Sb +3.49 to +3.74, S −3.12 to −2.80.", "Static permittivity, with the ions free and the cell held: principal values of 14.4, 17.8 and 94.9, with a mean of 42.4. Of the 33.5 that the ions add to the mean, 9.05 comes from the vibration at 114 cm⁻¹ (kinetic energy 66% S and 32% Sb), 4.95 from that at 58 cm⁻¹ (46% Tl, 31% Sb and 23% S) and 4.45 from that at 34 cm⁻¹ (58% Tl, 30% Sb and 12% S). The lowest vibration that adds 0.1 or more is at 32 cm⁻¹ (62% Tl, 26% Sb and 12% S), and adds 4.10. The polar vibrations' mean frequency, weighted by what each adds and taken over inverse squares, is 55 cm⁻¹.", "Optical vibrations at Γ, without the longitudinal shift, run from 32 to 349 cm⁻¹, and number 45. The lowest one's kinetic energy is 92% Tl, and the highest one's 82% S and 18% Sb. With the field that a long polar wave brings, the highest frequency in any direction is 365 cm⁻¹."], "on_the_method": {"caveats": ["This tool's values are printed only as calculated, and are too unsure to count as results."]}}, "run_times": {"this_calculation": ["Our DFT code, HSE06+D3 DFPT Γ-point phonons with their ground state (16 atoms, 12 k-points): 8.4 min on 16 vCPUs (AMD EPYC).", "Our DFT code, r²SCAN DFPT Γ-point phonons with their ground state, 2 runs (16 atoms): 18 s (12 k-points) and 48 s (64 k-points) on 16 vCPUs (AMD EPYC).", "Our DFT code, HSE06 single point (16 atoms, 24 k-points): 19 s on 16 vCPUs (AMD EPYC).", "Our DFT code, HSE06 DFPT permittivity and Born charges with their ground state (16 atoms, 24 k-points): 21 min on 32 vCPUs (Intel Xeon).", "Our DFT code, r²SCAN DFPT permittivity and Born charges with their ground state (16 atoms, 24 k-points): 61 s on 16 vCPUs (AMD EPYC).", "Our DFT code, r²SCAN DFPT permittivity and Born charges with their ground state (16 atoms, 64 k-points, further k-points of its own for the field's response): 1.8 min on 16 vCPUs (AMD EPYC).", "Our DFT code, HSE06 DFPT permittivity and Born charges with their ground state, unfinished (16 atoms, 96 k-points): 10 h on 32 vCPUs (Intel Xeon).", "Together these used 335 vCPU-hours."]}}